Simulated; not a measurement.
{"formula": "TiC", "space_group": "Fm-3m", "property": "relaxed structure and formation energy", "method": {"name": "r²SCAN", "program": "dft", "known_error": "On alloys and other crystals with few anions or none in our tests, it missed measured formation enthalpies by 0.05 eV per atom and volumes by 1.5% on average. Its competing phases and elements may have used one too. Put on one zero, their energies agreed within 0.13 meV per atom in nine of ten, but about one magnetic run in fifty ended in another state."}, "notes": ["A learned potential took the relaxation's first steps, and DFT finished it. No distortion of lower symmetry was looked for, except any that an order of spins or orbitals brings, so the crystal may be unstable against one.", "The hull is built from a list of measured and predicted phases of these elements, in the same method. Most of those were relaxed by a learned potential and then loosely by DFT, which in a few left the potential's cell as it was.", "In our tests the cohesive energies of 22 transition metals missed by 0.4 eV per atom on average, and a compound carries its elements' errors in proportion.", "The states at the Fermi level are averaged over about 0.1 eV.", "The formation energy is relative to ω-Ti (lower in r²SCAN than its usual form) and graphite.", "Our list of phases has no other structure of this formula, so none was compared."], "values": {"formation_energy_eV_per_atom": -0.98, "energy_above_hull_meV_per_atom": 0, "cohesive_energy_eV_per_atom": 7.13, "band_gap_eV": 0.0, "states_at_fermi_level_per_eV_per_atom": 0.12, "unenhanced_sommerfeld_coefficient_mJ_per_K2_per_mol_of_atoms": 0.29, "density_g_per_cm3": 4.91, "volume_Å3_per_atom": 10.13, "magnetic_order": "none", "dimensions_of_bonding": 3, "is_polar": false, "nearest_neighbours_Å": {"Ti–C": 2.16}, "neighbours": {"Ti": "6 C at 2.16 Å and 12 Ti at 3.06 Å [TiC₆ octahedron]", "C": "6 Ti at 2.16 Å"}, "lowest_mixture_of_other_formulas": [{"formula": "Ti10C9", "space_group": "C2/c", "share_of_atoms": 0.95, "formation_energy_eV_per_atom": -0.982, "structure_is_by_analogy": true}, {"formula": "C", "share_of_atoms": 0.05}], "energy_above_that_mixture_meV_per_atom": -48}, "measured": ["Measured at an unlisted temperature: a = 4.328 Å (Acta Chemica Scandinavica A 32, 89, 1978; COD 9012564). The relaxed volume is the same.", "The measured enthalpy of formation is −0.964 ± 0.093 eV per atom, at 298 K, taken here to be of the form with space group Fm-3m (quoted by Ushakov et al., Materials, 2019).", "The measured bulk modulus is 240 GPa (quoted by Jochym et al., arXiv:1301.6077, 2013).", "The measured isotropic shear modulus is 182 GPa (quoted by Jiang et al., Scientific Reports, 2017).", "The measured isotropic Young's modulus is 450 GPa (quoted by Ravi Chandran et al., JOM, 2004).", "The measured isotropic Poisson's ratio is 0.19 (quoted by Nath et al., ACS Applied Materials & Interfaces, 2021).", "The measured hardness is 29.4 GPa, a Vickers hardness (quoted by Mazhnik and Oganov, Journal of Applied Physics, 2019).", "The measured melting point is 3340 K (quoted by Ushakov et al., Materials, 2019).", "The measured heat capacity is 16.95 J/(K·mol of atoms), at 300 K (quoted by Nath et al., arXiv:1603.06924, 2016).", "The measured standard entropy is 12.35 J/(K·mol of atoms), at 298 K (quoted by Ushakov et al., Materials, 2019).", "The measured mean linear thermal expansion is 7.98 × 10⁻⁶/K, a mean over that range, from 298 to 1,273 K, by x-ray diffraction, on a powder from a sputtered film (Kickinger, thesis, 2018).", "The measured binding energy of the core level of its C atoms is 281.5 eV, for the 1s line, counted from the Fermi level, by x-ray photoemission, on a single crystal (Kataev et al., Carbon, 2018).", "The measured binding energy of the core level of its Ti atoms is 454.8 eV, for the 2p3/2 line, counted from the Fermi level, by x-ray photoemission, on a single crystal (Kataev et al., Carbon, 2018).", "The measured elastic constants are C₁₁ = 500 GPa, C₁₂ = 113 GPa and C₄₄ = 175 GPa (quoted by Jochym et al., arXiv:1301.6077, 2013).", "A measured enthalpy of formation is usually for about 298 K, and from the elements in their standard states. It includes zero-point motion and the heat that the compound and its elements take up from 0 K, which a calculated formation energy leaves out.", "Measured: Sommerfeld coefficient 0.255 mJ/(K²·mol of atoms) (B1 (NaCl type)).", "Measured: cohesive energy 1370 kJ/mol, or 7.1 eV per atom (B1).", "Measured: cohesive energy 7.07 eV per atom (sum of elemental cohesive energies and formation heat).", "Measured: cohesive energy 7.33 eV per atom (NaCl type).", "Measured: density 4.94 g/cm³ (fcc).", "Measured: density 4.93 g/cm³ (cubic, 293 K).", "Measured: density 4.93 g/cm³ (face-centred cubic, 298 K).", "Measured: formation enthalpy -184.1 kJ/mol (298.15 K, oxygen bomb calorimetry).", "Measured: formation enthalpy -0.9504 eV/atom (298 K).", "Measured: formation enthalpy -186 kJ/mol (298 K, calorimetry).", "Measured: volume 10.13 Å³/atom (diffraction)."], "structure": {"cell": {"a": 4.328}, "sites": [["Ti", "4a", 0, 0, 0], ["C", "4b", 0.5, 0.5, 0.5]], "relaxed_in": "r²SCAN", "before_relaxation": {"source": "a measured one from the Crystallography Open Database", "space_group": "Fm-3m", "cell": {"a": 4.328}, "sites": [["Ti", "4a", 0, 0, 0], ["C", "4b", 0.5, 0.5, 0.5]]}}, "notes_on_the_results": {"notes": ["Through its 6 C, Ti shares edges with 12 Ti, and corners with 6 Ti (Ti–C–Ti 180°).", "The relaxed crystal is itself among the listed phases, one from the Materials Project, and the Materials Project or the COD lists a sample in its space group.", "No lower state came from starting with parallel spins.", "Its electrons could fill whole bands, but these overlap the next by at least 1.31 eV."]}, "run_times": {"relaxation_and_ground_state": ["r²SCAN single point, 4 runs (2 atoms): from 4 s (432 k-points, spin-polarised) to 6 s (14×14×14 k-mesh, spin-polarised, light settings) on 4 vCPUs (Intel Xeon), summing to 19 s.", "r²SCAN relaxation, 2 runs (2 atoms): 6 s (16×16×16 k-mesh, 5 steps) and 10 s (22×22×22 k-mesh, 4 steps) on 4 vCPUs (Intel Xeon).", "r²SCAN single point with band energies (2 atoms, 13×13×13 k-mesh, bands at 298 k-points): 6 s on 4 vCPUs (Intel Xeon).", "Together these used 2.7 vCPU-minutes."]}}